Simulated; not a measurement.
{"formula": "Tm2S3", "space_group": "Ia-3", "property": "an insulator's quasiparticle gap, as photoemission measures it", "method": {"name": "G₀W₀, starting from the crystal as relaxed in r²SCAN", "program": "dft", "settings": {"start": "PBE"}, "as_run": ["G₀W₀ from PBE, by the DFT code, on the structure that r²SCAN relaxed in the DFT code, with the screening's full dependence on frequency and without spin–orbit coupling or phonons."], "by_quantity": ["band gap, least direct gap: G₀W₀ from PBE"], "in_general": "One step of many-body perturbation theory corrects a starting functional's band edges for screened exchange and correlation. Excitons, phonons and spin–orbit coupling, which usually lower absorption edges, are left out. Started from r²SCAN it averaged 0.1 eV above 24 simple solids' measured gaps, and started from HSE06 0.3, scattering by 0.2. From r²SCAN, shallow filled d levels left gaps too narrow, by 1.4 eV in CuCl and 0.5 in ZnO, probably partly because our basis is incomplete. The DFT code calculates the quasiparticle levels. Our own scripts extrapolate them in plane waves and k-points, interpolate the corrections onto the crystal's denser bands, and for heavy atoms may estimate spin–orbit coupling from its effect in r²SCAN.", "caveats": ["One step of GW depends on its start. From PBE it usually leaves gaps too narrow, most with shallow filled d levels, or where it more than doubles PBE's gap.", "Our PAW files hold the 4f electrons of Tm in the core, as those of a trivalent ion, so its 4f moments and levels are left out unless a method treats that shell by name."]}, "notes": ["G₀W₀ from PBE, by the DFT code, on the structure that r²SCAN relaxed in the DFT code, with the screening's full dependence on frequency and without spin–orbit coupling or phonons.", "The 4f electrons of Tm are held in the core, so this is the gap between the other bands, and any 4f level inside it is missed. There is no harder PAW file with that core, so every run has the usual one for Tm."], "values": {"band_gap_by_G₀W₀_from_PBE_in_eV": 3.62, "least_direct_gap_by_G₀W₀_from_PBE_in_eV": 3.62, "excess_of_the_least_direct_gap_over_the_band_gap_by_G₀W₀_from_PBE_in_eV": 0}, "structure": {"cell": {"a": 12.488}, "sites": [["Tm", "8a", 0, 0, 0], ["Tm", "24d", 0.2981, 0, 0.25], ["S", "48e", 0.0892, 0.1434, 0.6335]], "relaxed_in": "r²SCAN", "starting_structure": "a measured one from the Crystallography Open Database"}, "notes_on_the_results": {"notes": ["Band gap by G₀W₀: 3.62 eV, direct, at Γ.", "In PBE, G₀W₀'s two edge states lie 2.26 eV apart. With bare exact exchange in place of PBE's exchange and correlation they would lie 9.3 eV apart, so screening takes back 5.7 eV. The quasiparticles' weights Z are 0.77 at the top and 0.80 at the bottom.", "Convergence: 8 k-points, with the screening and the empty bands cut off at 100 eV, give an unconverged 3.41 eV. Extrapolating the mesh, from 2 and 8 points, changes that by +0.01 eV. Extrapolating the basis, by runs with harder PAW files and cutoffs of up to 260 eV on a coarser mesh, and by a remainder that is fitted to higher cutoffs in small cells, changes it by +0.19 eV. The numerical error is about ±0.06 eV, mostly from the basis."], "on_the_method": {"caveats": ["The numerical error is about ±0.06 eV, mostly from the basis."], "uncertainty_of_the_calculation": {"band gap": "0.06 eV"}}}, "run_times": {"this_calculation": ["G₀W₀@PBE quasiparticle energies with their ground state, 3 runs (40 atoms): from 3.5 min (1 k-point, 2,371 bands, 100 eV screening cutoff) to 12 min (2 k-points, 2,371 bands, 100 eV screening cutoff) on 16 vCPUs (AMD EPYC), summing to 26 min.", "G₀W₀@PBE quasiparticle energies with their ground state, 3 runs (40 atoms): from 12 min (1 k-point, 4,846 bands, 165 eV screening cutoff) to 75 min (1 k-point, 9,429 bands, 260 eV screening cutoff) on 60 vCPUs, summing to 1.8 h.", "Together these used 117 vCPU-hours."]}}